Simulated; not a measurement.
{"formula": "YGaO3", "space_group": "P6_3cm", "property": "infrared spectrum", "method": {"name": "r²SCAN, from the harmonic vibrations at Γ and the Born charges", "program": "dft", "known_error": "In our tests of r²SCAN on 200 measured infrared and Raman lines of 41 crystals, half of the frequencies were within 1.6% and nine in ten within 7%, soft ones worst, but no intensity was compared with a measurement."}, "notes": ["By symmetry, the optical modes are 15E2, seen in Raman spectra alone; 9A1 + 14E1, seen in both Raman and infrared spectra; and 5A2 + 5B1 + 10B2, seen in neither.", "The lines are at their harmonic, transverse frequencies. Stability away from Γ wasn't calculated. Only some are described one by one, mostly the strongest. Intensities are areas, averaged over directions and for a mole of the formula as it's written. A relative one has the largest as 100, and is null where symmetry forbids the line. Brackets give the direction of the field that is absorbed. Only the main shares of the kinetic energy are given. A line with no motion named may still stretch bonds.", "The remaining notes are on the crystal's structure and ground state.", "A real form can lie above another if it is made at high pressure or temperature. DFT can also misrank two forms, as r²SCAN puts rutile above anatase, and hcp Co above bcc.", "The gap in r²SCAN is typically 20 to 30% too narrow, by our tests."], "caution": "The crystal's structure or ground state is in some doubt; see the notes after the results.", "values": {"infrared_active_lines": 23, "strongest_line_cm-1": 334, "its_intensity_km_per_mol": 2251, "total_intensity_km_per_mol": 3685, "highest_polar_longitudinal_frequency_cm-1": 729, "lines": [{"frequency_cm-1": 102, "symmetry": "E2", "relative_intensity": null, "raman_active": true, "kinetic_energy": "Y 75%"}, {"frequency_cm-1": 230, "symmetry": "A1 (∥ c)", "relative_intensity": 3, "raman_active": true, "kinetic_energy": "Ga 80%"}, {"frequency_cm-1": 257, "symmetry": "A1 (∥ c)", "relative_intensity": 6, "raman_active": true, "kinetic_energy": "O 53%, Y 27%, Ga 20%"}, {"frequency_cm-1": 302, "symmetry": "A1 (∥ c)", "relative_intensity": 4, "raman_active": true, "kinetic_energy": "O 68%, Y 20%"}, {"frequency_cm-1": 334, "symmetry": "E1 (⊥ c)", "relative_intensity": 100, "raman_active": true, "kinetic_energy": "O 77%, Y 15%"}, {"frequency_cm-1": 402, "symmetry": "E1 (⊥ c)", "relative_intensity": 2, "raman_active": true, "kinetic_energy": "O 97%"}, {"frequency_cm-1": 410, "symmetry": "A1 (∥ c)", "relative_intensity": 19, "raman_active": true, "kinetic_energy": "O 53%, Ga 43%"}, {"frequency_cm-1": 462, "symmetry": "A1 (∥ c)", "relative_intensity": 3, "raman_active": true, "kinetic_energy": "O 97%"}, {"frequency_cm-1": 599, "symmetry": "A1 (∥ c)", "relative_intensity": 20, "raman_active": true, "kinetic_energy": "O 93%", "motion": "stretches Ga–O"}, {"frequency_cm-1": 721, "symmetry": "B2", "relative_intensity": null, "raman_active": false, "kinetic_energy": "O 83%, Ga 17%", "motion": "stretches Ga–O"}], "all_absorbing_lines_cm-1": [144, 155, 175, 206, 228, 230, 257, 287, 302, 315, 334, 357, 402, 410, 413, 441, 462, 506, 509, 599, 601, 621, 663], "their_relative_intensities": [0, 1, 0, 0, 0, 3, 6, 1, 4, 0, 100, 1, 2, 19, 2, 0, 3, 1, 0, 20, 0, 0, 0]}, "structure": {"cell": {"a": 6.052, "c": 11.623}, "sites": [["Y", "2a", 0, 0, 0], ["Y", "4b", "1/3", "2/3", 0.0408], ["Ga", "6c", 0.3343, 0, 0.2743], ["O", "2a", 0, 0, 0.2957], ["O", "4b", "1/3", "2/3", 0.2566], ["O", "6c", 0.3071, 0, 0.1124], ["O", "6c", 0.3591, 0, 0.4353]], "relaxed_in": "r²SCAN", "starting_structure": "a calculated one from the Materials Project"}, "ground_state": {"method": "r²SCAN", "program": "dft", "energy_above_hull_meV_per_atom": 38, "magnetic_order": "none"}, "notes_on_the_results": {"notes": ["The Born charges, as means over directions and each element's atoms, are 3.71 for Y, 3.08 for Ga and −2.26 for O.", "The remaining notes are on the crystal's structure and ground state.", "Another structure of this formula, one built by analogy in space group Pnma, lies 7 meV per atom below the crystal."]}, "run_times": {"this_property": ["r²SCAN DFPT Γ-point phonons, permittivity and Born charges with their ground state (30 atoms, 32 k-points, 144-point k-mesh for the field's response in a reduced basis): 9.2 min on 16 vCPUs (AMD EPYC)."]}}